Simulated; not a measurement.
{"formula": "K3ReF8", "space_group": "P6_3mc", "property": "Bader charges", "method": {"name": "r²SCAN, with Bader's analysis of the density", "program": "our DFT code", "known_error": "In our tests on over 100 crystals, our DFT code's and VASP's mean charges of an element differed by 0.01 e in the median, and by about 0.3 e at most, in perchlorates, where our DFT code's match a calculation with all the electrons."}, "notes": ["Sites are numbered by element in the order of the structure's list, and are given only where an element's atoms differ by 0.05 e or more.", "A Bader charge is not an oxidation state: in a salt it's usually smaller, and in an alloy it also counts how the atoms share the space.", "Our own script averages the atoms' charges, and gives any maximum of the density on a bond between two like atoms of a non-metal or metalloid to those atoms.", "The values leave out spin–orbit coupling.", "The remaining notes are on the crystal's structure and ground state.", "With spin–orbit coupling a gap in r²SCAN is usually too narrow, so it needn't be nearer the real one than the gap without.", "The magnetic orders were compared without spin–orbit coupling, which is strong on Re, and can change which is lowest.", "r²SCAN can choose the wrong magnetic order, or give one to a crystal that really has none."], "caution": "The crystal's structure or ground state is in some doubt; see the notes after the results.", "structure": {"cell": {"a": 7.921, "c": 6.797}, "sites": [["K", "6c", 0.1539, 0.8461, 0], ["Re", "2b", "1/3", "2/3", 0.4394], ["F", "2a", 0, 0, 0.2574], ["F", "2b", "1/3", "2/3", 0.1505], ["F", "6c", 0.2224, 0.7776, 0.6147], ["F", "6c", 0.4696, 0.5304, 0.3555]], "relaxed_in": "r²SCAN", "starting_structure": "a calculated one from the Alexandria database"}, "values": {"mean_charges_e": {"K": 0.9, "Re": 2.9, "F": -0.7}, "charges_of_unlike_sites_e": {"F1": -0.87, "F2": -0.67, "F3": -0.68, "F4": -0.68}, "mean_basin_volumes_Å3": {"K": 19.1, "Re": 10.1, "F": 14.6}}, "ground_state": {"method": "r²SCAN", "program": "our DFT code", "energy_above_hull_meV_per_atom": 13, "magnetic_order": "antiferromagnetic", "kind_of_order_is_decided_in_this_method": false}, "notes_on_the_results": {"notes": ["The remaining notes are on the crystal's structure and ground state.", "The magnetic order is undecided, since the lowest states are too close to rank with confidence.", "The gap depends on the order: in r²SCAN and on the same k-points, another state, with a net moment of 2.0 μB per formula unit, has a gap that is 0.13 eV narrower.", "Without a U, the gap in r²SCAN of a compound with moments on an open d shell can be several times too narrow."]}, "run_times": {"this_property": ["Our DFT code, r²SCAN single point with Bader charges (24 atoms, 150 k-points, spin-polarised): 66 s on 16 vCPUs (Intel Xeon)."]}}